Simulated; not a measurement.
{"formula": "Ra2YCu2CoO7", "space_group": "Pmmm", "property": "altermagnetism and spin splitting", "method": {"name": "r²SCAN+U (U = 3 eV on Cu and 2.3 eV on Co)", "program": "dft", "known_error": "Its classing of a given order agreed with a second analysis for all 137 antiferromagnets in our tests, so it is as sure as the calculated order and structure."}, "notes": ["In the calculated order, spins are opposed in all of the Cu–Cu pairs at 3.18 Å and in all of the Co–Co pairs at 3.89 Å. The real crystal's pattern can be another.", "The values leave out spin–orbit coupling.", "The remaining notes are on the crystal's structure and ground state.", "Nearly all the compounds of Ra from which the hull is built are copies of like elements' compounds, so a missing competing phase is likelier than usual.", "In our tests on ten oxides and oxychlorides of divalent Cu, the gap in r²SCAN with a U missed measured ones by 0.4 eV on average, and was from 1.0 too narrow to 0.4 too wide.", "r²SCAN+U can choose the wrong magnetic order, or give one to a crystal that really has none.", "Where Cu is beyond divalent, the gap and the moments can be false: r²SCAN with a U gave both to LaCuO₃, whose films are paramagnetic metals (Wang et al., arXiv:2504.07369, 2025)."], "values": {"is_altermagnet": false, "largest_spin_moment_within_a_sphere_μB": 1.69}, "structure": {"cell": {"a": 3.891, "b": 3.886, "c": 12.06}, "sites": [["Ra", "2q", 0, 0, 0.3118], ["Y", "1a", 0, 0, 0], ["Cu", "2t", 0.5, 0.5, 0.1318], ["Co", "1h", 0.5, 0.5, 0.5], ["O", "1d", 0.5, 0, 0.5], ["O", "2r", 0, 0.5, 0.118], ["O", "2s", 0.5, 0, 0.1171], ["O", "2t", 0.5, 0.5, 0.3513]], "relaxed_in": "r²SCAN+U (U = 3 eV on Cu and 2.3 eV on Co)", "starting_structure": "a guess, made by putting other elements into another crystal's structure, with its cell estimated from like compounds, by learned potentials and a fit to DFT's volumes"}, "ground_state": {"method": "r²SCAN+U", "program": "dft", "energy_above_hull_meV_per_atom": 41, "magnetic_order": "antiferromagnetic"}, "notes_on_the_results": {"notes": ["It isn't an altermagnet, since a translation takes one spin's atoms to the other's, which makes the two spins' bands the same at every k-point. None of the orders that were searched is one."]}}